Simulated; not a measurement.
{"formula": "Ba2TiGe2O8", "space_group": "P4bm", "property": "relaxed structure and ground state", "method": {"name": "BLYP", "program": "dft", "in_general": "The crystal is relaxed with density functional theory in a plane-wave PAW code, using BLYP, a GGA functional, with spin. DFT starts from a learned potential's guess (PET-MAD or PET-OMat) where that lies near the starting structure, and from the starting structure too where the guess goes far. A few collinear magnetic orders are tried wherever a moment survives, and the relaxation keeps the starting symmetry unless such an order lowers it. All this is at 0 K, for perfectly ordered crystals, without zero-point energy, spin–orbit coupling, a Hubbard U or long-range dispersion forces."}, "structure": {"cell": {"a": 8.912, "c": 5.567}, "sites": [["Ba", "4c", 0.1722, 0.6722, 0], ["Ti", "2a", 0, 0, 0.4337], ["Ge", "4c", 0.3673, 0.8673, 0.4727], ["O", "2a", 0, 0, 0.7381], ["O", "2b", 0.5, 0, 0.3373], ["O", "4c", 0.3706, 0.8706, 0.7852], ["O", "8d", 0.0817, 0.1983, 0.323]], "relaxed_in": "BLYP", "starting_structure": "a measured one from the Crystallography Open Database", "before_relaxation": {"space_group": "Cmm2", "cell": {"a": 12.292, "b": 12.31, "c": 5.366}, "sites": [["Ba", "4d", 0.1723, 0, 0], ["Ba", "4e", 0, 0.3277, 0.0007], ["Ti", "4c", 0.25, 0.25, 0.5377], ["Ge", "4d", 0.3695, 0, 0.5037], ["Ge", "4e", 0, 0.1325, 0.5142], ["O", "2a", 0, 0, 0.6548], ["O", "2b", 0, 0.5, 0.6348], ["O", "4c", 0.25, 0.25, 0.2177], ["O", "4d", 0.3734, 0, 0.189], ["O", "4e", 0, 0.1246, 0.1925], ["O", "8f", 0.1143, 0.1914, 0.6548], ["O", "8f", 0.1922, 0.3924, 0.6368]]}}, "values": {"volume_Å3_per_atom": 17.01, "density_g_per_cm3": 4.47, "formation_energy_eV_per_atom": -2.551, "band_gap_eV": 3.68, "least_direct_gap_eV": 3.73, "magnetic_order": "none"}, "measured": ["Measured at an unlisted temperature, in space group Cmm2: a = 12.292 Å, b = 12.310 Å and c = 5.366 Å (Nippon Kagaku Kaishi, page 1557, 1981; COD 1535735). The relaxed volume is 8.9% larger. The relaxed crystal is more symmetric than the measured one: its cell's shape differs by strains of up to 0.8%, and its atoms are displaced by up to 0.13 Å."], "notes_on_the_results": {"notes": ["Relaxed Ba₂TiGe₂O₈: space group P4bm, 26 atoms in the primitive cell, 17.01 Å³ per atom, 4.47 g/cm³", "The crystal began in space group Cmm2 with 26 atoms in the primitive cell, and ended within 0.03 Å of this higher symmetry.", "Neighbours: Ba has 10 O (8 at 2.77 to 3.11 and 2 at 3.61 Å) and 1 Ge at 3.60 Å [3 more O at 4.28 to 4.37 Å]. Ti has 5 O (1 at 1.69 and 4 at 2.01 Å) [TiO₅ square pyramid]. Ge has 4 O (1 at 1.74, 2 at 1.78 and 1 at 1.83 Å) [GeO₄ tetrahedron, angles 101 to 119°]. O1 has 1 Ti at 1.69 Å and 4 Ba at 3.61 Å. O2 has 2 Ge at 1.83 Å (131° apart) and 2 Ba at 2.87 Å. O3 has 1 Ge at 1.74 Å and 3 Ba (1 at 2.77 and 2 at 2.97 Å). O4 has 1 Ge at 1.78 Å, 1 Ti at 2.01 Å (Ge–O–Ti 134°) and 2 Ba at 2.85 and 3.11 Å. The shortest Ge–Ge distance is 3.34 Å and Ti–Ge 3.49 Å.", "DFT ends in this structure both from the starting structure and from a learned potential's guess.", "Formation energy: −2.551 eV per atom, from bcc Ba (space group Im-3m), hcp Ti (space group P6_3/mmc), Ge (space group Fd-3m) and O₂ molecules.", "Magnetism: no moments survive from a start with parallel spins.", "Band gap (BLYP): 3.68 eV, indirect, from a point near k = (0.25, 0.25, 0) to Γ. At their nearest, the two edges' k-points lie 0.25 Å⁻¹ apart. The least direct gap is 3.73 eV, at Γ. Here k is in the reciprocal axes of the conventional cell."]}, "run_times": {"this_calculation": ["BLYP single point, 2 runs (26 atoms, 24 k-points, spin-polarised): 72 to 74 s each on 4 vCPUs (Intel Xeon).", "BLYP relaxation, 2 runs (26 atoms): 40 s (16 k-points, 6 steps) and 76 s (24 k-points, 8 steps) on 4 vCPUs (Intel Xeon).", "BLYP relaxation (26 atoms, 90 k-points, 2 steps): 24 s on 16 vCPUs (Intel Xeon).", "BLYP single point with band energies, 2 runs (26 atoms, 24 k-points): 17 s (bands at 34 k-points) and 21 s (bands at 47 k-points) on 16 vCPUs (Intel Xeon).", "Together these used 34 vCPU-minutes."]}}